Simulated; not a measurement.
{"series": "Ions by the loss of Cp from MCp(thf), in the gas", "what_changes": "the central atom, M", "about": "These values are gathered from the members' own records, and the series may have further members that aren't given here. A pair of members is compared in the methods that have both. The methods disagree on it if two put it in opposite orders, each by more than any stated margin, and it's otherwise too close to tell if one is within that margin. Signs are counted likewise. A percentage is null where the mean size is within the margin. Agreement between methods doesn't show that they're right.", "quantities": [{"quantity": "the threshold at 0 K of dissociative attachment, with the electron on what is lost, in eV", "methods_and_checks": ["A threshold is the least energy that an electron has to bring for the parts at rest, with no barrier or resonance calculated, and a negative one means that the step gives out energy. Single points in PySCF, in a triple-zeta basis with diffuse functions (quadruple zeta for CCSD(T)), on ωB97X-D3(BJ) structures, with a shared spin–orbit shift and, unless the value is vertical, zero-point energy. A member may never have been made. Each ion has the lowest form that any start reached. Other isomers weren't searched for, and may lie lower. Thresholds of attachment aren't checked against measurements."], "members": [{"member": "e⁻ + CoCp(thf) → Co(thf) + Cp⁻", "ωB97M-V": 1.59, "PBE0-D3(BJ)": 1.55, "r²SCAN-D4": 1.76, "B2GP-PLYP-D3(BJ)": 1.89}, {"member": "e⁻ + RhCp(thf) → Rh(thf) + Cp⁻", "note": "The methods disagree on the spin of Rh(thf): the quartet is lower in PBE0-D3(BJ) and r²SCAN-D4, by up to 0.06 eV. The relaxed Rh(thf) is taken as the doublet in every method.", "ωB97M-V": 1.62, "PBE0-D3(BJ)": 1.74, "r²SCAN-D4": 1.93, "B2GP-PLYP-D3(BJ)": 1.71}, {"member": "e⁻ + IrCp(thf) → Ir(thf) + Cp⁻", "note": "The methods disagree on the spin of IrCp(thf): the singlet is lower in B2GP-PLYP-D3(BJ), by up to 0.04 eV. The relaxed IrCp(thf) is taken as the triplet in every method. The spin–orbit shift, which is only rough for a transition metal's ions, is 0.40 eV for this value. Its own record has more doubts.", "ωB97M-V": 1.76, "PBE0-D3(BJ)": 1.85, "r²SCAN-D4": 1.84, "B2GP-PLYP-D3(BJ)": 1.89}, {"member": "e⁻ + CuCp(thf) → Cu(thf) + Cp⁻", "ωB97M-V": 1.35, "PBE0-D3(BJ)": 1.23, "r²SCAN-D4": 1.4, "B2GP-PLYP-D3(BJ)": 1.39}], "agreement": {"margin": 0.05, "all methods": {"on_each_member's_sign": {"agree": 4, "disagree": 0}, "on_each_pair's_order": {"agree": 3, "disagree": 2, "too_close_to_tell": 1}}, "PBE0-D3(BJ) against ωB97M-V": {"on_each_member's_sign": {"agree": 4, "disagree": 0}, "on_each_pair's_order": {"agree": 5, "disagree": 0, "too_close_to_tell": 1}, "mean_difference": 0.0125, "mean_absolute_difference_as_percent_of_the_mean_size": 5.9, "mean_absolute_difference_in_changes_between_members_as_percent_of_their_mean_size": 67.5}, "r²SCAN-D4 against ωB97M-V": {"on_each_member's_sign": {"agree": 4, "disagree": 0}, "on_each_pair's_order": {"agree": 4, "disagree": 1, "too_close_to_tell": 1}, "mean_difference": 0.152, "mean_absolute_difference_as_percent_of_the_mean_size": 9.7, "mean_absolute_difference_in_changes_between_members_as_percent_of_their_mean_size": 69.0}, "B2GP-PLYP-D3(BJ) against ωB97M-V": {"on_each_member's_sign": {"agree": 4, "disagree": 0}, "on_each_pair's_order": {"agree": 4, "disagree": 0, "too_close_to_tell": 2}, "mean_difference": 0.14, "mean_absolute_difference_as_percent_of_the_mean_size": 8.9, "mean_absolute_difference_in_changes_between_members_as_percent_of_their_mean_size": 65.1}}}, {"quantity": "the threshold at 0 K of dissociative ionisation, in eV", "methods_and_checks": ["A threshold is the least energy that an electron has to bring for the parts at rest, with no barrier or resonance calculated, and a negative one means that the step gives out energy. Single points in PySCF, in a triple-zeta basis with diffuse functions (quadruple zeta for CCSD(T)), on ωB97X-D3(BJ) structures, with a shared spin–orbit shift and, unless the value is vertical, zero-point energy. A member may never have been made. Each ion has the lowest form that any start reached. Other isomers weren't searched for, and may lie lower. The check that follows covers only the members that are marked as within it. On 16 measured thresholds of dissociative ionisation (of halomethanes, three hydrides and three carbonyls), ωB97M-V is off by a mean of 0.25 eV (2.1%), which passes the limit of 3% that was set beforehand, as do its trends."], "members": [{"member": "e⁻ + CoCp(thf) → Co(thf)⁺ + Cp + 2 e⁻", "ωB97M-V": 9.04, "PBE0-D3(BJ)": 9.1, "r²SCAN-D4": 9.4, "B2GP-PLYP-D3(BJ)": 9.16}, {"member": "e⁻ + RhCp(thf) → Rh(thf)⁺ + Cp + 2 e⁻", "ωB97M-V": 9.16, "PBE0-D3(BJ)": 9.21, "r²SCAN-D4": 9.48, "B2GP-PLYP-D3(BJ)": 9.34}, {"member": "e⁻ + IrCp(thf) → Ir(thf)⁺ (rearranged) + Cp + 2 e⁻", "note": "Ir(thf)⁺ has 1 stretched or broken Ir–O bond (3.17 Å), 2 stretched or broken C–H bonds (2.54, 2.81 Å), 1 new Ir–C contact at a bonding distance (2.03 Å) and 2 new Ir–H contacts at a bonding distance (1.53 Å). So this value isn't comparable with an intact ion's. The methods disagree on the spin of IrCp(thf): the singlet is lower in B2GP-PLYP-D3(BJ), by up to 0.04 eV. The relaxed IrCp(thf) is taken as the triplet in every method.", "ωB97M-V": 8.86, "PBE0-D3(BJ)": 8.64, "r²SCAN-D4": 8.38, "B2GP-PLYP-D3(BJ)": 8.83}], "agreement": {"margin": 0.05, "all methods": {"on_each_member's_sign": {"agree": 3, "disagree": 0}, "on_each_pair's_order": {"agree": 3, "disagree": 0}}, "PBE0-D3(BJ) against ωB97M-V": {"on_each_member's_sign": {"agree": 3, "disagree": 0}, "on_each_pair's_order": {"agree": 3, "disagree": 0}, "mean_difference": -0.0367, "mean_absolute_difference_as_percent_of_the_mean_size": 1.2, "mean_absolute_difference_in_changes_between_members_as_percent_of_their_mean_size": 93.3}, "r²SCAN-D4 against ωB97M-V": {"on_each_member's_sign": {"agree": 3, "disagree": 0}, "on_each_pair's_order": {"agree": 3, "disagree": 0}, "mean_difference": 0.0667, "mean_absolute_difference_as_percent_of_the_mean_size": 4.3, "mean_absolute_difference_in_changes_between_members_as_percent_of_their_mean_size": 280.0}, "B2GP-PLYP-D3(BJ) against ωB97M-V": {"on_each_member's_sign": {"agree": 3, "disagree": 0}, "on_each_pair's_order": {"agree": 3, "disagree": 0}, "mean_difference": 0.09, "mean_absolute_difference_as_percent_of_the_mean_size": 1.2, "mean_absolute_difference_in_changes_between_members_as_percent_of_their_mean_size": 70.0}}}, {"quantity": "the threshold at 0 K of dissociative attachment, with the electron on what remains, in eV", "methods_and_checks": ["A threshold is the least energy that an electron has to bring for the parts at rest, with no barrier or resonance calculated, and a negative one means that the step gives out energy. Single points in PySCF, in a triple-zeta basis with diffuse functions (quadruple zeta for CCSD(T)), on ωB97X-D3(BJ) structures, with a shared spin–orbit shift and, unless the value is vertical, zero-point energy. A member may never have been made. Each ion has the lowest form that any start reached. Other isomers weren't searched for, and may lie lower. Thresholds of attachment aren't checked against measurements."], "members": [{"member": "e⁻ + CoCp(thf) → Co(thf)⁻ (as loosely held pieces) + Cp", "note": "Co(thf)⁻ has 1 stretched or broken Co–O bond (4.97 Å). Without the long bond, its pieces are Co (Hirshfeld charge -0.81) and C4H8O (Hirshfeld charge -0.19). So this value isn't comparable with an intact ion's.", "ωB97M-V": 2.86, "PBE0-D3(BJ)": 2.7, "r²SCAN-D4": 2.88, "B2GP-PLYP-D3(BJ)": 3.01}, {"member": "e⁻ + RhCp(thf) → Rh(thf)⁻ (as loosely held pieces) + Cp", "note": "Rh(thf)⁻ has 1 stretched or broken Rh–O bond (4.85 Å). Without the long bond, its pieces are Rh (Hirshfeld charge -0.80) and C4H8O (Hirshfeld charge -0.20). So this value isn't comparable with an intact ion's.", "ωB97M-V": 2.78, "PBE0-D3(BJ)": 2.59, "r²SCAN-D4": 2.71, "B2GP-PLYP-D3(BJ)": 2.8}, {"member": "e⁻ + IrCp(thf) → Ir(thf)⁻ (as loosely held pieces) + Cp", "note": "Ir(thf)⁻ has 1 stretched or broken Ir–O bond (4.68 Å). Without the long bond, its pieces are Ir (Hirshfeld charge -0.79) and C4H8O (Hirshfeld charge -0.21). So this value isn't comparable with an intact ion's. The methods disagree on the spin of IrCp(thf): the singlet is lower in B2GP-PLYP-D3(BJ), by up to 0.04 eV. The relaxed IrCp(thf) is taken as the triplet in every method.", "ωB97M-V": 2.34, "PBE0-D3(BJ)": 2.27, "r²SCAN-D4": 2.26, "B2GP-PLYP-D3(BJ)": 2.45}], "agreement": {"margin": 0.05, "all methods": {"on_each_member's_sign": {"agree": 3, "disagree": 0}, "on_each_pair's_order": {"agree": 3, "disagree": 0}}, "PBE0-D3(BJ) against ωB97M-V": {"on_each_member's_sign": {"agree": 3, "disagree": 0}, "on_each_pair's_order": {"agree": 3, "disagree": 0}, "mean_difference": -0.14, "mean_absolute_difference_as_percent_of_the_mean_size": 5.3, "mean_absolute_difference_in_changes_between_members_as_percent_of_their_mean_size": 23.1}, "r²SCAN-D4 against ωB97M-V": {"on_each_member's_sign": {"agree": 3, "disagree": 0}, "on_each_pair's_order": {"agree": 3, "disagree": 0}, "mean_difference": -0.0433, "mean_absolute_difference_as_percent_of_the_mean_size": 2.1, "mean_absolute_difference_in_changes_between_members_as_percent_of_their_mean_size": 19.2}, "B2GP-PLYP-D3(BJ) against ωB97M-V": {"on_each_member's_sign": {"agree": 3, "disagree": 0}, "on_each_pair's_order": {"agree": 3, "disagree": 0}, "mean_difference": 0.0933, "mean_absolute_difference_as_percent_of_the_mean_size": 3.5, "mean_absolute_difference_in_changes_between_members_as_percent_of_their_mean_size": 25.0}}}]}